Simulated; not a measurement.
{"formula": "Ti3Ir", "space_group": "Pm-3n", "property": "magnetic moments under pressure", "method": {"name": "r²SCAN, from cells of slightly less and more volume with the shape and atoms relaxed, at 0 K", "program": "dft", "known_error": "In our tests of r²SCAN on three strongly magnetic metals, the net moment's fall with pressure was within 12% of the measured one in two of them, but three times too small in YFe₂, and in 29 crystals whose d ln m/d ln V was 1 or more, another meta-GGA found no magnetic order in half, and typically differed by a factor of two in the rest."}, "notes": ["The values leave out spin–orbit coupling."], "caution": "Some of these results are doubtful; see the notes after them.", "values": {"log_moment_slope_with_log_volume": 2.08, "hydrostatic_bulk_modulus_GPa": 176}, "structure": {"cell": {"a": 5.004}, "sites": [["Ti", "6c", 0.25, 0, 0.5], ["Ir", "2a", 0, 0, 0]], "relaxed_in": "r²SCAN", "starting_structure": "a measured one from the Crystallography Open Database"}, "ground_state": {"method": "r²SCAN", "program": "dft", "energy_above_hull_meV_per_atom": 0, "magnetic_order": "ferrimagnetic", "kind_of_order_is_decided_in_this_method": false}, "notes_on_the_results": {"notes": ["With 2% less and more volume (steps of 0.02 in ln V), and the shape and atoms relaxed, in the same magnetic order, the pressure changes by +3.65 and −3.37 GPa, which is a bulk modulus of 176 GPa.", "The integral of the spin density's size, which is 0.32 μB per atom, changes by −4.31% when squeezed and by +3.99% when stretched, so d ln m/d ln V is 2.08. The net moment changes by −0.019 and +0.015 μB per formula unit.", "Its elastic constants didn't settle whether the structure is mechanically stable, and these results are for it with its symmetry kept.", "The remaining notes are on the crystal's structure and ground state.", "The magnetic order is undecided, since the lowest states are too close to rank with confidence. DFT often gives a metal weak moments that the real one lacks, so this one's may not be real."]}, "run_times": {"this_property": ["r²SCAN relaxation in a fixed cell, 5 runs (8 atoms, 686 k-points, spin-polarised): from 16 s (1 step) to 30 s (2 steps) on 16 vCPUs (AMD EPYC), summing to 1.9 min."]}}